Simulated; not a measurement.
{"material": "C2/c Ta₂O₅(111) on Im-3m Fe(110)", "what": "A dielectric film's permittivity, and the inverse capacitance of its ideal interface, calculated in r²SCAN+rVV10", "check_against_measurements": "The interface capacitance from this method failed its check against measurements, so it is only an ideal, abrupt interface's and shouldn't be taken for a real device's. On six measured capacitors it did worse than guessing, being about 60 m²/F too low for two of amorphous Al₂O₃, for which sapphire stood in, and from 7 too low to 9 too high for the others. The permittivities were far better than guessing, but also missed the bars that were set beforehand: the static one through a few crystals with soft modes, and the electronic one narrowly.", "cell": {"method": "Both lattices are from r²SCAN+rVV10 in VASP, and the electrode is strained to fit the film. This is the pair's smallest fit, whose faces needn't be those that would grow. The learned potential PET-MAD, with D3's dispersion, relaxed 32 placings and chose the endings and how the two lie. The potential has no spin, so it held the electrode rigid, with stand-ins for any Fe or Co. r²SCAN+rVV10 in our DFT code then relaxed the stack to 0.01 eV/Å, within any symmetry that it nearly had, and with the electrode's last 3 Å held where that potential left it. In DFT the electrode started as a ferromagnet. It wasn't searched for unstable modes, and nothing tests whether the two would react.", "film": {"bulk_lattice_lengths_A": [12.798, 4.838, 5.511], "atoms": 98, "thickness_between_outer_atoms_A": 22.5, "plane_at_the_interface_before_relaxing": "2 O"}, "electrode": {"bulk_lattice_lengths_A": [2.855, 2.855, 2.855], "atoms": 45, "thickness_between_outer_atoms_A": 8.4, "plane_at_the_interface_before_relaxing": "9 Fe", "strain_in_the_plane": "+1.3% and −4.7%"}, "shortest_distance_across": "1.99 Å, from the electrode's Fe to the film's O"}, "warnings": ["This is the B form of Ta₂O₅, which is made under pressure, and not the form of usual films."], "definitions": "The permittivity is along the film's normal. For a film of thickness t, 1/C per area is t/(ε ε₀) plus this one interface's inverse capacitance, and a capacitor's other interface adds its own. t counts from where the film would begin if all its atoms had the density of its middle, and each Å by which that plane is moved into the film adds 11.29/ε m²/F. A negative value only means that the film acts thinner than t. The added oxide thickness is the same quantity in Å of SiO₂. The electrode's imperfect screening is included. A small part of that, the Fermi level's rise within its bands, was worked out from its levels outside the program. Here t counts from 1.02 Å above the electrode's highest atom. Our DFT code's own output counts t from the input's dielectric_boundary, midway between the two sides, and lacks that small part, so it prints another value.", "with_relaxed_ions": {"method": "r²SCAN+rVV10, on 4×4 k-points with 0.15 eV of Gaussian smearing. A charged sheet over the film draws in 3×10¹² holes per cm², and the values come from a straight line through the potential's change in the film. The ions relax in its field, at 0 K, with the film free along its normal and in shear but clamped in its plane. Constant forces cancel those that the first relaxation left. Electrons were tried first, with frozen ions, and gave no value.", "program": "Our DFT code (PAW, 500 eV)", "known_error": "The permittivity was a median of 4% from measurements at room temperature, on 39 crystals, but four of the five measured above 30 came out 18 to 110% too high. The inverse capacitance failed its check, and in trials on about 40 stacks a thicker film, a tighter relaxation or an electrode's finer k-mesh moved it by up to 0.8 m²/F, but for one that then fell into another structure.", "warnings": ["Some of these results are doubtful; see the notes after them."], "why_null": "The film is too thin or uneven for one permittivity, which varies by 7% in its middle.", "moment_of_the_cell_bohr_magnetons": 120.7, "errors_from_the_lines_bend_and_any_leak_alone": {"permittivity": 2.0, "inverse_capacitance_m2_per_F": 0.4}, "static_permittivity": null, "inverse_interface_capacitance_m2_per_F": -0.9, "added_oxide_thickness_A": -0.3, "notes_on_the_results": {"warnings": ["The gate stack's results may be inaccurate because the permittivity varies by 7.4% near the middle of the film. Use a thicker film of one material."]}}, "with_frozen_ions": {"method": "r²SCAN+rVV10, on 4×4 k-points with 0.15 eV of Gaussian smearing. A charged sheet over the film draws in 3×10¹² holes per cm², and the values come from a straight line through the potential's change in the film. The ions are frozen. Electrons were tried first, with frozen ions, and gave no value.", "program": "Our DFT code (PAW, 500 eV)", "known_error": "The permittivity was 5% too high on average, against 36 measured crystals. This inverse capacitance wasn't compared with measurements. A k-mesh twice as fine moved it by up to 0.3 m²/F on ten electrodes. VASP repeated it within 0.5 on five of the six stacks that had a value in both codes.", "warnings": ["Some of these results are doubtful; see the notes after them."], "moment_of_the_cell_bohr_magnetons": 120.7, "errors_from_the_lines_bend_and_any_leak_alone": {"permittivity": 0.06, "inverse_capacitance_m2_per_F": 0.4}, "electronic_permittivity": 5.01, "inverse_interface_capacitance_m2_per_F": -3.5, "added_oxide_thickness_A": -1.2, "notes_on_the_results": {"warnings": ["The gate stack's results may be inaccurate because the permittivity varies by 1.3% near the middle of the film. Use a thicker film of one material."]}}, "bulk_crystal": {"method": "The dielectric response of the film's bulk crystal in r²SCAN+rVV10, along the film's normal, at 0 K and in a fixed cell", "program": "our DFT code", "known_error": "Against measurements, the electronic value was 5% too high on average (41 crystals). The static one was a median of 5% off (43), but up to 60% too high where a mode is soft, and over three times too high in rutile.", "pressure_at_this_lattice_GPa": 0.1, "static_permittivity": 26.0, "electronic_permittivity": 5.01}, "structure": {"about": "As relaxed above. The first 98 atoms are the film's.", "cell_in_the_plane_A": [[6.841, 0.0], [-0.434, 7.32]], "symbols": "O O O Ta O Ta O O Ta O Ta O O O O O O Ta O Ta O O Ta O Ta O O O O O O Ta O Ta O O Ta O Ta O O O O O O Ta O Ta O O Ta O Ta O O O O O O Ta O Ta O O Ta O Ta O O O O O O Ta O Ta O O Ta O Ta O O O O O O Ta O Ta O O Ta O Ta O O O Fe Fe Fe Fe Fe Fe Fe Fe Fe Fe Fe Fe Fe Fe Fe Fe Fe Fe Fe Fe Fe Fe Fe Fe Fe Fe Fe Fe Fe Fe Fe Fe Fe Fe Fe Fe Fe Fe Fe Fe Fe Fe Fe Fe Fe", "positions_A": "5.72 2.07 38.25; 1.77 2.76 38.11; 0.38 7.27 37.65; 5.78 0.27 37.46; 3.80 0.22 37.49; 5.47 3.70 37.28; 5.23 5.49 37.79; 2.11 5.17 36.82; 1.89 6.97 36.48; 3.99 3.23 36.32; 2.03 3.24 36.47; 0.02 3.77 36.06; 5.90 0.76 35.74; 1.65 1.48 35.56; 0.45 6.33 34.90; 3.01 6.97 34.80; 2.06 4.10 34.29; 0.10 4.63 34.00; 5.00 4.69 34.08; 0.34 0.90 34.07; 6.78 2.65 33.69; 3.90 2.11 33.50; 3.59 3.88 33.09; 5.73 0.09 33.11; 3.83 0.18 33.09; 1.77 0.72 32.78; 0.37 5.18 32.29; 2.97 5.75 32.22; 2.19 3.29 31.59; 4.75 3.88 31.47; 3.81 0.98 31.07; 1.79 1.53 30.77; 6.72 1.61 30.77; 1.61 5.17 30.72; 1.27 6.92 30.31; 5.21 6.33 30.20; 5.31 0.77 29.79; 0.20 4.32 29.74; 5.13 4.40 29.75; 3.10 4.95 29.45; 2.13 2.07 29.05; 4.71 2.64 28.93; 3.92 0.19 28.30; 6.49 0.77 28.18; 5.11 5.21 27.74; 3.09 5.75 27.46; 1.18 5.83 27.45; 3.31 2.06 27.45; 2.99 3.82 27.01; 0.10 3.24 26.89; 6.62 5.00 26.46; 1.91 1.23 26.46; 6.84 1.31 26.46; 4.81 1.85 26.17; 3.43 6.30 25.74; 6.00 6.87 25.62; 5.21 4.41 24.99; 0.94 5.00 24.85; 6.82 2.11 24.45; 4.79 2.65 24.18; 2.88 2.74 24.17; 4.61 6.29 24.14; 4.70 0.73 23.72; 1.82 0.14 23.59; 1.47 1.89 23.19; 3.21 5.44 23.15; 1.30 5.53 23.12; 6.11 6.07 22.87; 5.14 3.18 22.45; 0.88 3.76 22.31; 6.94 1.32 21.69; 2.67 1.88 21.58; 1.28 6.33 21.14; 6.12 6.86 20.88; 4.20 6.95 20.88; 6.30 3.17 20.84; 5.99 4.94 20.42; 3.09 4.36 20.29; 2.84 6.14 19.82; 4.90 2.36 19.83; 2.98 2.45 19.88; 0.97 2.97 19.55; 6.84 0.11 19.15; 2.60 0.69 19.03; 1.36 5.54 18.40; 3.96 6.09 18.27; 2.94 3.26 17.80; 0.97 3.81 17.58; 5.91 3.95 17.60; 1.18 0.13 17.56; 0.84 1.89 17.07; 4.86 1.41 16.86; 4.48 3.24 16.63; 6.25 6.59 16.51; 4.25 6.86 16.52; 2.24 7.10 16.38; 1.07 4.29 15.76; 3.92 4.99 15.74; 0.27 0.62 6.00; 1.36 1.44 8.06; 0.27 0.63 10.11; 1.35 1.43 12.18; 0.21 0.63 14.25; 0.13 3.06 6.00; 1.22 3.88 8.06; 0.13 3.07 10.12; 1.22 3.89 12.20; 0.08 3.07 14.30; 2.46 2.25 6.00; 3.55 3.06 8.06; 2.45 2.24 10.11; 3.54 3.05 12.13; 2.45 2.27 14.13; 4.78 1.44 6.00; 5.88 2.25 8.06; 4.78 1.44 10.11; 5.88 2.27 12.18; 4.76 1.46 14.21; -0.02 5.50 6.00; 1.07 6.32 8.06; -0.01 5.51 10.12; 1.06 6.32 12.25; -0.06 5.52 14.39; 2.31 4.69 6.00; 3.40 5.50 8.06; 2.30 4.68 10.11; 3.37 5.49 12.14; 2.34 4.71 14.29; 4.64 3.88 6.00; 5.73 4.69 8.06; 4.64 3.88 10.11; 5.74 4.71 12.18; 4.65 3.84 14.16; 2.17 7.13 6.00; 3.69 0.62 8.06; 2.16 7.12 10.13; 3.68 0.61 12.17; 2.17 7.23 14.38; 4.50 6.32 6.00; 5.59 7.13 8.06; 4.49 6.32 10.11; 5.59 7.15 12.15; 4.46 6.32 14.06"}, "run_times": ["structure search with the learned potential PET-MAD and D3 (143 atoms): 282 s on 16 vCPUs (AMD EPYC).", "r²SCAN+rVV10 relaxation of the stack in our DFT code (143 atoms): 3,736 s on 32 vCPUs (AMD EPYC).", "r²SCAN+rVV10 gating of the stack with frozen ions in our DFT code, 2 runs (143 atoms): 829 to 1,999 s each on 60 vCPUs (AMD EPYC, Intel Xeon).", "r²SCAN+rVV10 gating of the stack with relaxed ions in our DFT code (143 atoms): 13,402 s on 60 vCPUs (Intel Xeon).", "r²SCAN+rVV10 dielectric response of the bulk crystal in our DFT code (14 atoms): 169 s on 16 vCPUs (AMD EPYC)."]}